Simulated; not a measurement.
{"formula": "Rh4SiAs3", "space_group": "Pm", "property": "optical response and colour of a metal", "method": {"name": "r²SCAN", "program": "dft", "known_error": "In our tests on 21 metals, its reflectance near 633 nm missed the measured one by 4 percentage points in the median, but by 19 to 28 in copper, TiN and AuAl₂, and in an earlier test by 38 in VN."}, "notes": ["The spectrum is that of independent particles, without local fields or spin–orbit coupling. The free electrons' damping isn't calculated, but taken as 0.1 eV. The transitions between bands are smeared by 0.1 eV, and their lifetimes, which would smooth peaks and dips, are left out.", "A reflectance is a flat surface's at normal incidence, and the colour is that of its mirror reflection in daylight. They and ε are means over polarisations. The film is free-standing and has that mean ε, and the sunlight is AM1.5G. The sphere is far smaller than the wavelength, and a value for a range is a mean over photon energy.", "The lowest plasmon is taken as the first energy at which ε₁ rises through zero with an ε₂ under 2, or under 5 if that zero is sharp. The strongest peak of energy loss can lie far higher. Over 8 eV ε₁ often grazes zero, so the plasmon can be many eV wide, and another zero could have counted. Its energy hasn't been tested against measurement."], "values": {"unscreened_plasma_energy_of_free_electrons_eV": 3.06, "least_unscreened_plasma_energy_over_polarisations_eV": 2.23, "polarisation_of_plasmon_and_onset": "in the direction in which the crystal conducts best", "lowest_plasmon_eV": 21.05, "interband_onset_eV": null, "reflectance_percent": {"450 nm": 49, "550 nm": 51, "633 nm": 50, "650 nm": 49}, "permittivity_at_633_nm": {"ε1": 14, "ε2": 21}, "interband_ε2": {"0.5 eV": 33, "0.75 eV": 22, "1 eV": 16, "1.25 eV": 17, "1.5 eV": 18, "2 eV": 21, "3 eV": 17, "5 eV": 12}, "colour_CIELAB": {"L*": 77, "a*": -1, "b*": 2, "C*": 2}, "sunlight_absorbed_by_an_opaque_piece_percent": 50, "daylight_through_a_10_nm_film_percent": 21, "width_of_hyperbolic_range_eV": 0.0, "absorption_of_a_small_sphere_in_water_um2_per_um3": {"400 to 700 nm": 11, "700 to 1350 nm": 4.2}, "mean_interband_ε2_from_800_to_2500_nm": 20}, "structure": {"cell": {"a": 5.555, "b": 3.587, "c": 6.076, "beta": 89.97}, "sites": [["Rh", "1a", 0, 0, 0], ["Rh", "1a", 0.495, 0, 0.8869], ["Rh", "1b", 0.0044, 0.5, 0.4019], ["Rh", "1b", 0.4961, 0.5, 0.5043], ["Si", "1a", 0.1951, 0, 0.6115], ["As", "1a", 0.6913, 0, 0.2832], ["As", "1b", 0.3065, 0.5, 0.1109], ["As", "1b", 0.8144, 0.5, 0.7774]], "relaxed_in": "r²SCAN", "starting_structure": "a calculated one from the Open Quantum Materials Database"}, "ground_state": {"method": "r²SCAN", "program": "dft", "energy_above_hull_meV_per_atom": 30, "magnetic_order": "none"}, "notes_on_the_results": {"notes": ["The free electrons' plasma energy is 3.06 eV (3.6 along b, 3.2 nearly perpendicular to the ab plane and 2.2 at 6° from a). The plasmon is given for light polarised in the direction in which the crystal conducts best. That polarisation's ε₁ first rises through zero at 0.94 eV, but with an ε₂ of 22 that is too damped to count as a plasmon. The lowest zero that is sharp, or has little loss, is the plasmon at 21.05 eV.", "Up to 8 eV, the mean ε₂ of the transitions between bands has a local peak of 22 at 2.1 eV. For light polarised in the direction in which the crystal conducts best, the ε₂ of the transitions between bands is already over 1 at 0.3 eV, the lowest energy that is looked at, so no onset is given. A clear window, in which it stays under 1 just above the plasmon, is looked for only where the plasmon lies under 5 eV.", "At 633 nm, depending on the polarisation, the reflectance runs from 45 to 53%, a contrast of 8 points.", "The absorption of a small sphere of it in water has no strong, clear peak between 0.5 and 5 eV, but rises to 37 μm² per μm³ by 5 eV. The sphere's plasmon needs ε₁ near −3.5 and a small ε₂.", "From 5.35 eV to 5.87 eV, ε₁ is negative for one polarisation and positive for another, and that is the widest of several such stretches. But to count as hyperbolic it has to be larger in size than ε₂ in both, and no such range is 0.05 eV wide. Within that stretch it comes nearest at 5.53 eV, where ε is −1.5 + 13i along b and 1.4 + 13i at 13° from c."]}, "run_times": {"this_property": ["r²SCAN single point with independent-particle optics (8 atoms, 480 k-points, 240-point k-mesh for the optics, 117 bands, k·p interpolation between the k-points): 2.0 min on 4 vCPUs (AMD EPYC)."]}}